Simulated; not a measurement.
{"formula": "UO2", "space_group": "Fm-3m", "property": "relaxed structure and ground state", "method": {"name": "optB88-vdW", "program": "VASP 6.6.1", "in_general": "The crystal is relaxed with density functional theory in VASP, a plane-wave PAW code, using optB88-vdW, a nonlocal van der Waals functional, with spin. DFT starts from a learned potential's guess (PET-MAD or PET-OMat) where that lies near the starting structure, and from the starting structure too where the guess goes far. A few collinear magnetic orders are tried wherever a moment survives, and the relaxation keeps the starting symmetry unless such an order lowers it. All this is at 0 K, for perfectly ordered crystals, without zero-point energy, spin–orbit coupling or a Hubbard U. VASP gives the energies, forces and stresses, and our own optimiser moves the atoms and the cell, with the stress corrected for the finite cutoff.", "caveats": ["The moments on uranium are the spins alone, without the orbital moment, which opposes the spin and is usually as large or larger. The real moments on uranium, and their order, may be quite different, or they may vanish.", "A partly filled f shell can have several states, which VASP didn't search, so this one may not be the lowest. We haven't tested this functional against measurements on such crystals.", "The ground state's runs didn't search the filling of the open d or f shell, so a state of lower energy, perhaps with a gap, may have been missed."]}, "notes": ["The moments on uranium are the spins alone, without the orbital moment, which opposes the spin and is usually as large or larger. The real moments on uranium, and their order, may be quite different, or they may vanish.", "Uranium has no stable isotope, so this crystal is radioactive.", "A partly filled f shell can have several states, which VASP didn't search, so this one may not be the lowest. We haven't tested this functional against measurements on such crystals."], "caution": "Some of these results are doubtful; see the notes after them.", "structure": {"cell": {"a": 5.422}, "sites": [["U", "4a", 0, 0, 0], ["O", "8c", 0.25, 0.25, 0.25]], "relaxed_in": "optB88-vdW", "starting_structure": "a measured one from the Crystallography Open Database", "before_relaxation": {"space_group": "Fm-3m", "cell": {"a": 5.468}, "sites": [["U", "4a", 0, 0, 0], ["O", "8c", 0.25, 0.25, 0.25]]}}, "values": {"volume_Å3_per_atom": 13.28, "density_g_per_cm3": 11.25, "formation_energy_eV_per_atom": -3.595, "band_gap_eV": 0.0, "magnetic_order": "ferromagnetic", "net_spin_moment_μB_per_formula_unit": 2.0, "largest_atomic_spin_moment_μB": 1.7}, "measured": ["Measured at an unlisted temperature: a = 5.468 Å (Wyckoff, Crystal Structures, volume 1, 1963; COD 9009049). The relaxed volume is 2.5% smaller."], "notes_on_the_results": {"notes": ["Relaxed UO₂: space group Fm-3m, 3 atoms in the primitive cell, 13.28 Å³ per atom, 11.25 g/cm³", "Neighbours: U has 8 O at 2.35 Å [UO₈ cube]. O has 4 U at 2.35 Å. The shortest U–U distance is 3.83 Å.", "Formation energy: −3.595 eV per atom, from α-U (space group Cmcm) and O₂ molecules.", "Magnetism: ferromagnetic, with a net moment of 2.00 μB per formula unit (μ₀M = 0.585 T). The moments within atomic spheres, whose radii are about 0.4 of each atom's shortest bond and so grow with it, are U 1.70, O −0.04 μB.", "This is the lowest state found from 15 collinear starts. On the structure relaxed from parallel spins, rougher runs with fewer k-points give the states these energies in meV per U, by the share of U–U pairs that are opposed: parallel, 0; 1/4 at 3.83 Å and half at 5.42 Å, +48; 1/3 at 3.83 Å and 1/3 at 5.42 Å, +84; half at 3.83 Å and all at 5.42 Å, +114. With each relaxed and with the full k-points, the best other state of short period lies 111 meV per U higher. An order that turns over less often, as with two layers up and two down, or unevenly, as with one spin in four, lies closer to parallel spins, at +46 meV per U with the full k-points, but isn't counted as the best other state. At least one more order whose period is longer than the shortest in its direction lies closer too, and isn't counted either. The list leaves out further states, from +135 up.", "The fillings of the 5f orbitals in these states weren't compared, so some of the difference between them may not be a coupling of the spins. A test from parallel spins can end in the filling that they have here, and so can't rule that out.", "Band gap (optB88-vdW): none, so it is a metal. The density of states at the Fermi level, averaged over about 0.1 eV, is 1.81 per eV per atom. Its spin polarisation is 100%, in favour of the majority spin. It is a half-metal: the minority spin has a gap of 3.98 eV, with the Fermi level 3.54 eV above the gap's lower edge. But optB88-vdW puts the filled 5f levels of uranium too high and the empty ones too low, which can close a gap, and makes what is said of the two spins unreliable. Such salts are usually insulators, so the real crystal may well have a gap."], "on_the_method": {"caveats": ["Band gap (optB88-vdW): none, so it is a metal. The density of states at the Fermi level, averaged over about 0.1 eV, is 1.81 per eV per atom. Its spin polarisation is 100%, in favour of the majority spin. It is a half-metal: the minority spin has a gap of 3.98 eV, with the Fermi level 3.54 eV above the gap's lower edge. But optB88-vdW puts the filled 5f levels of uranium too high and the empty ones too low, which can close a gap, and makes what is said of the two spins unreliable. Such salts are usually insulators, so the real crystal may well have a gap."]}}, "run_times": {"this_calculation": ["VASP, optB88-vdW single point, 21 runs: from 15 s (3 atoms, 5×5×5 k-mesh, spin-polarised, light settings) to 3.3 min (12 atoms, 432 k-points, spin-polarised) on 16 vCPUs, summing to 20 min.", "The learned potential PET-OMat, finite-difference Hessian to precondition DFT's relaxation, 5 runs: from 7 s (3 atoms) to 11 s (6 atoms) on 4 vCPUs (AMD EPYC), summing to 46 s.", "VASP, optB88-vdW relaxation, 5 runs (spin-polarised): from 72 s (3 atoms, 8×8×8 k-mesh, 3 steps) to 6.1 min (6 atoms, 784 k-points, 3 steps) on 16 vCPUs (AMD EPYC), summing to 17 min.", "VASP, optB88-vdW single point with band energies (3 atoms, 14×14×14 k-mesh, bands at 130 k-points, spin-polarised): 74 s on 16 vCPUs (AMD EPYC).", "Together these used 10 vCPU-hours."]}}